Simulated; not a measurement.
{"formula": "Ba5InBr5", "space_group": "C2/m", "property": "Bader charges", "method": {"name": "r²SCAN+rVV10, with Bader's analysis of the density", "program": "our DFT code", "known_error": "In our tests on over 100 crystals, our DFT code's and VASP's mean charges of an element differed by 0.01 e in the median, and by about 0.3 e at most, in perchlorates, where our DFT code's match a calculation with all the electrons."}, "notes": ["Sites are numbered by element in the order of the structure's list, and are given only where an element's atoms differ by 0.05 e or more.", "A Bader charge is not an oxidation state: in a salt it's usually smaller, and in an alloy it also counts how the atoms share the space.", "Our own script averages the atoms' charges, and gives any maximum of the density on a bond between two like atoms of a non-metal or metalloid to those atoms.", "Electrons between the atoms, as in an electride, count as an atom's unless the density has a maximum there."], "structure": {"cell": {"a": 15.047, "b": 6.701, "c": 9.695, "beta": 108.71}, "sites": [["Ba", "2a", 0, 0, 0], ["Ba", "4i", 0.3401, 0, 0.6714], ["Ba", "4i", 0.3372, 0, 0.166], ["In", "2b", 0, 0.5, 0], ["Br", "2d", 0, 0.5, 0.5], ["Br", "4i", 0.1717, 0, 0.8318], ["Br", "4i", 0.1753, 0, 0.3419]], "relaxed_in": "r²SCAN+rVV10", "starting_structure": "a calculated one from the Alexandria database"}, "values": {"mean_charges_e": {"Ba": 1.31, "In": -2.2, "Br": -0.87}, "charges_of_unlike_sites_e": {"Ba1": 1.23, "Ba2": 1.33, "Ba3": 1.33}, "mean_basin_volumes_Å3": {"Ba": 31.7, "In": 62.0, "Br": 45.4}}, "ground_state": {"method": "r²SCAN+rVV10", "program": "our DFT code", "energy_above_hull_meV_per_atom": 74, "magnetic_order": "none"}, "notes_on_the_results": {"notes": ["The basins leave out 3% of the cell, where the density is under 0.001 electrons per bohr³."]}, "run_times": {"this_property": ["Our DFT code, r²SCAN+rVV10 single point with Bader charges (11 atoms, 200 k-points): 30 s on 16 vCPUs (Intel Xeon)."]}}